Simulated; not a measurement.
{"formula": "ZrTa4Nb5", "space_group": "P4/mmm", "property": "plasma frequency and Fermi velocity", "method": {"name": "r²SCAN", "program": "The DFT code and BoltzTraP2 26.3.1", "known_error": "In our tests on 28 metals, its plasma frequencies missed the measured ones by 13% in the median and were mostly too high, most of all in the magnets Fe and FeSn, at 1.7 and 2.6 times the measured."}, "notes": ["BoltzTraP2 interpolated the bands from 1890 irreducible k-points. The sums over the Fermi surface are at 300 K, without spin–orbit coupling. The plasma frequency is Drude's, unscreened. All electrons are taken to have one mean free path λ, which isn't calculated. Correlations that make electrons heavier are left out."], "structure": {"cell": {"a": 3.315, "c": 16.828}, "sites": [["Zr", "1a", 0, 0, 0], ["Ta", "2g", 0, 0, 0.2056], ["Ta", "2g", 0, 0, 0.4028], ["Nb", "1d", 0.5, 0.5, 0.5], ["Nb", "2h", 0.5, 0.5, 0.1117], ["Nb", "2h", 0.5, 0.5, 0.3037]], "relaxed_in": "r²SCAN", "starting_structure": "a calculated one from the Alexandria database"}, "values": {"plasma_frequency_eV": 6.44, "rms_fermi_velocity_1e5_m_per_s": 4.54, "resistivity_times_mean_free_path_1e-16_ohm_m2": 5.8, "lowest_plasma_frequency_eV": 4.54, "highest_plasma_frequency_eV": 7.2, "resistivity_times_mean_free_path_along_best_axis_1e-16_ohm_m2": 4.61, "resistivity_times_mean_free_path_along_worst_axis_1e-16_ohm_m2": 12.0}, "ground_state": {"method": "r²SCAN", "program": "dft", "energy_above_hull_meV_per_atom": 40, "magnetic_order": "none"}, "notes_on_the_results": {"notes": ["The plasma frequency is 7.20 eV in the ab plane and 4.54 along c, with a root mean square of 6.44. On their own k-mesh, these sums have 1.42 states per eV and atom at the Fermi level.", "The resistivity times λ is 4.61 × 10⁻¹⁶ Ω m² in the ab plane and 12.0 along c, with a harmonic mean of 5.80."]}, "run_times": {"this_property": ["r²SCAN single point with band energies (10 atoms, 288 k-points, bands at 56 k-points): 19 s on 4 vCPUs (AMD EPYC).", "r²SCAN single point with band energies, 9 runs (10 atoms, 288 k-points): from 10 s (bands at 128 k-points) to 27 s (bands at 945 k-points) on 16 vCPUs, summing to 2.8 min.", "BoltzTraP2, band interpolation and Boltzmann transport, 5 runs (10 atoms, 15 bands): from 7 s (56 irreducible k-points) to 30 s (1,890 irreducible k-points) on 4 vCPUs (AMD EPYC), summing to 63 s.", "Together these used 51 vCPU-minutes."]}}